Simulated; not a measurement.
{"formula": "Rb3AgMg2Br9", "space_group": "P-3m1", "property": "relaxed structure and formation energy", "method": {"name": "r²SCAN+rVV10", "program": "dft"}, "notes": ["A learned potential took the relaxation's first steps, and DFT finished it. No distortion of lower symmetry was looked for, except any that an order of spins or orbitals brings, so the crystal may be unstable against one.", "The hull is built from a list of measured and predicted phases of these elements, in the same method. Most of those were relaxed by a learned potential and then loosely by DFT, which in a few left the potential's cell as it was.", "In our tests the cohesive energies of 22 transition metals missed by 0.4 eV per atom on average, and a compound carries its elements' errors in proportion.", "The states at the Fermi level are averaged over about 0.1 eV.", "A label such as Rb1 counts that element's sites, in the structure's order.", "The formation energy is relative to bcc Rb, fcc Ag, hcp Mg and solid Br₂.", "Our list of phases has no other structure of this formula, so none was compared.", "Without a U, r²SCAN+rVV10 can turn an insulating oxide or halide with moments into a metal.", "r²SCAN+rVV10 can give a metal moments that are too large, or that the real one lacks, and can choose the wrong order."], "caution": "Some of these results are doubtful; see the notes after them.", "values": {"formation_energy_eV_per_atom": -1.523, "energy_above_hull_meV_per_atom": 57, "cohesive_energy_eV_per_atom": 3.03, "band_gap_eV": 0.0, "states_at_fermi_level_per_eV_per_atom": 0.18, "unenhanced_sommerfeld_coefficient_mJ_per_K2_per_mol_of_atoms": 0.43, "density_g_per_cm3": 4.15, "volume_Å3_per_atom": 30.21, "magnetic_order": "ferromagnetic", "kind_of_order_is_decided_in_this_method": false, "net_moment_μB_per_formula_unit": 1.0, "dimensions_of_bonding": 3, "is_polar": false, "nearest_neighbours_Å": {"Mg–Br": 2.63, "Ag–Br": 2.71, "Rb–Br": 3.72}, "neighbours": {"Rb1": "12 Br (6 at 3.75 and 6 at 3.80 Å) [RbBr₁₂ cuboctahedron]", "Rb2": "12 Br (3 at 3.72, 6 at 3.75 and 3 at 3.82 Å) [RbBr₁₂ cuboctahedron]", "Ag": "6 Br at 2.71 Å [AgBr₆ octahedron]", "Mg": "6 Br (3 at 2.63 and 3 at 2.65 Å) [MgBr₆ octahedron]", "Br1": "2 Mg at 2.63 Å (180° apart) and 4 Rb (2 at 3.75 and 2 at 3.82 Å)", "Br2": "1 Mg at 2.65 Å, 1 Ag at 2.71 Å and 4 Rb (1 at 3.72, 2 at 3.75 and 1 at 3.80 Å)"}, "lowest_mixture_of_other_formulas": [{"formula": "RbMgBr3", "space_group": "P6_3/mmc", "share_of_atoms": 0.667, "formation_energy_eV_per_atom": -1.848, "structure_is_by_analogy": true}, {"formula": "RbAgBr3", "space_group": "P4mm", "share_of_atoms": 0.333, "formation_energy_eV_per_atom": -1.043, "structure_is_from": "the Materials Project"}], "energy_above_that_mixture_meV_per_atom": 57}, "structure": {"cell": {"a": 7.507, "c": 9.284}, "sites": [["Rb", "1a", 0, 0, 0], ["Rb", "2d", "1/3", "2/3", 0.3383], ["Ag", "1b", 0, 0, 0.5], ["Mg", "2d", "1/3", "2/3", 0.8394], ["Br", "3e", 0.5, 0, 0], ["Br", "6i", 0.1704, 0.8296, 0.6676]], "relaxed_in": "r²SCAN+rVV10", "before_relaxation": {"source": "a calculated one from the Alexandria database", "space_group": "P-3m1", "cell": {"a": 7.634, "c": 9.529}, "sites": [["Rb", "1a", 0, 0, 0], ["Rb", "2d", "1/3", "2/3", 0.3382], ["Ag", "1b", 0, 0, 0.5], ["Mg", "2d", "1/3", "2/3", 0.8415], ["Br", "3e", 0.5, 0, 0], ["Br", "6i", 0.1718, 0.8282, 0.6669]]}}, "notes_on_the_results": {"notes": ["Through its 6 Br, Ag shares corners with 6 Mg. Through its 6 Br, Mg shares corners with 3 Ag and 3 Mg (Mg–Br–Mg 180°). That count leaves out Rb.", "The magnetic order is undecided, since the lowest states are too close to rank with confidence. The spins lie 7.5 Å or more apart and hardly couple, so they would be paramagnetic at all but the lowest temperatures.", "The Ag ions lie on a symmetry axis and, by a rough count from the net moment, may have their d level partly filled. Uniform strains that split it led to no clearly lower state, but no run started from a Jahn–Teller distortion that alternates from ion to ion. So r²SCAN+rVV10 could have missed a gap that needs such a distortion, or an order of the orbitals or charges.", "Its Fermi level lies about 0.2 eV below a gap of about 3.0 eV, with 1 hole between them for every 15 atoms."], "on_the_method": {"known_error": "On compounds with a large volume per atom in our tests, it missed measured formation enthalpies by 0.06 eV per atom and volumes by 1.7% on average. Its competing phases and elements may have used any of our builds. Put on one zero, their energies agreed within 0.13 meV per atom in nine of ten, but about one magnetic run in fifty ended in another state."}}, "run_times": {"relaxation_and_ground_state": ["The learned potential PET-MAD, first guess at the structure, which DFT may not use (15 atoms): 13 s on 4 vCPUs (Intel Xeon).", "r²SCAN+rVV10 single point, 2 runs (15 atoms): 14 s (100 k-points, light settings) and 30 s (18 k-points, spin-polarised) on 4 vCPUs (Intel Xeon).", "r²SCAN+rVV10 single point, 11 runs (spin-polarised): from 5 s (15 atoms, 144 k-points, light settings) to 44 s (15 atoms, 4×4×4 k-mesh, light settings) on 16 vCPUs, summing to 3.9 min.", "r²SCAN+rVV10 relaxation (15 atoms, 100 k-points, spin-polarised, 5 steps): 27 s on 16 vCPUs (Intel Xeon).", "r²SCAN+rVV10 single point with band energies, 2 runs (15 atoms, 288 k-points, spin-polarised): 13 s (bands at 36 k-points) and 18 s (bands at 84 k-points) on 16 vCPUs (AMD EPYC).", "Together these used 82 vCPU-minutes."]}}